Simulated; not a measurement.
{"formula": "Sc2CrPd9", "space_group": "P4/mmm", "property": "Bader charges", "method": {"name": "r²SCAN, with Bader's analysis of the density", "program": "our DFT code", "known_error": "In our tests on over 100 crystals, our DFT code's and VASP's mean charges of an element differed by 0.01 e in the median, and by about 0.3 e at most, in perchlorates, where our DFT code's match a calculation with all the electrons."}, "notes": ["Sites are numbered by element in the order of the structure's list, and are given only where an element's atoms differ by 0.05 e or more.", "A Bader charge is not an oxidation state: in a salt it's usually smaller, and in an alloy it also counts how the atoms share the space.", "Our own script averages the atoms' charges, and gives any maximum of the density on a bond between two like atoms of a non-metal or metalloid to those atoms.", "Electrons between the atoms, as in an electride, count as an atom's unless the density has a maximum there.", "The remaining notes are on the crystal's structure and ground state.", "r²SCAN puts the magnetic metals Cr, Fe and Co too low in energy beside many of their compounds, so one that has been made can seem unstable, most of all where that element is among its competing phases.", "r²SCAN can give a metal moments that are too large, or that the real one lacks, and can choose the wrong order."], "structure": {"cell": {"a": 3.946, "c": 11.874}, "sites": [["Sc", "2g", 0, 0, 0.3317], ["Cr", "1a", 0, 0, 0], ["Pd", "1c", 0.5, 0.5, 0], ["Pd", "2e", 0, 0.5, 0.5], ["Pd", "2h", 0.5, 0.5, 0.3314], ["Pd", "4i", 0, 0.5, 0.1629]], "relaxed_in": "r²SCAN", "starting_structure": "a calculated one from the Alexandria database"}, "values": {"mean_charges_e": {"Sc": 1.67, "Cr": 1.01, "Pd": -0.48}, "charges_of_unlike_sites_e": {"Pd1": -0.36, "Pd2": -0.54, "Pd3": -0.55, "Pd4": -0.45}, "mean_basin_volumes_Å3": {"Sc": 9.8, "Cr": 11.0, "Pd": 17.1}}, "ground_state": {"method": "r²SCAN", "program": "our DFT code", "energy_above_hull_meV_per_atom": 9, "magnetic_order": "antiferromagnetic"}, "run_times": {"this_property": ["Our DFT code, r²SCAN single point with Bader charges (24 atoms, 243 k-points, spin-polarised): 55 s on 16 vCPUs (AMD EPYC)."]}}